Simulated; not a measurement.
{"formula": "NaBiSe2", "space_group": "R-3m", "property": "relaxed structure and formation energy", "method": {"name": "r²SCAN+rVV10", "program": "dft", "known_error": "On compounds with a large volume per atom in our tests, it missed measured formation enthalpies by 0.06 eV per atom and volumes by 1.7% on average. Its competing phases and elements may have used any of our builds. Put on one zero, their energies agreed within 0.13 meV per atom in nine of ten, but about one magnetic run in fifty ended in another state."}, "notes": ["A learned potential took the relaxation's first steps, and DFT finished it. No distortion of lower symmetry was looked for, except any that an order of spins or orbitals brings, so the crystal may be unstable against one.", "The values with spin–orbit coupling rest on a further run, with no atom moved. All the others leave it out. In our tests on four compounds of Pb, formation energies lay 0.12 eV per atom below measured enthalpies on average without the coupling, and 0.03 below with it.", "The hull is built from a list of measured and predicted phases of these elements, in the same method. Most of those were relaxed by a learned potential and then loosely by DFT, which in a few left the potential's cell as it was.", "Without spin–orbit coupling, which lowers free atoms of Tl, Pb, Bi and Po, the cohesive energy is too high.", "The formation energy is relative to bcc Na, rhombohedral Bi and trigonal Se.", "The relaxed crystal is itself among the listed phases, one from the Materials Project.", "Without spin–orbit coupling, the gap in r²SCAN+rVV10 of a compound of Pb, Bi or Po can be far wider than the real one, as it is in PbTe and Bi₂Te₃.", "With spin–orbit coupling a gap in r²SCAN+rVV10 is usually too narrow, so it needn't be nearer the real one than the gap without."], "values": {"formation_energy_eV_per_atom": -0.859, "energy_above_hull_meV_per_atom": 0, "cohesive_energy_eV_per_atom": 3.13, "band_gap_eV": 1.46, "gap_is_direct": false, "least_direct_gap_eV": 1.58, "density_g_per_cm3": 6.13, "volume_Å3_per_atom": 26.39, "magnetic_order": "none", "formation_energy_with_spin_orbit_eV_per_atom": -0.782, "band_gap_with_spin_orbit_eV": 0.88, "least_direct_gap_with_spin_orbit_eV": 0.97, "dimensions_of_bonding": 3, "is_polar": false, "nearest_neighbours_Å": {"Bi–Se": 2.95, "Na–Se": 3.01}, "neighbours": {"Na": "6 Se at 3.01 Å [NaSe₆ octahedron]", "Bi": "6 Se at 2.95 Å [BiSe₆ octahedron]", "Se": "3 Bi at 2.95 Å and 3 Na at 3.01 Å"}, "lowest_mixture_of_other_formulas": [{"formula": "NaBi3Se5", "space_group": "C2/m", "share_of_atoms": 0.562, "formation_energy_eV_per_atom": -0.61, "structure_is_from": "OQMD"}, {"formula": "Na3BiSe3", "space_group": "P2_13", "share_of_atoms": 0.438, "formation_energy_eV_per_atom": -1.001, "structure_is_by_analogy": true}], "energy_above_that_mixture_meV_per_atom": -77}, "measured": ["Measured on NaBiSe2 (NaCl type, disordered cations, Fm-3m): density 6.4 g/cm³ (powder, pycnometer)."], "structure": {"cell": {"a": 4.177, "c": 20.964}, "sites": [["Na", "3a", 0, 0, 0], ["Bi", "3b", 0, 0, 0.5], ["Se", "6c", 0, 0, 0.2475]], "relaxed_in": "r²SCAN+rVV10", "before_relaxation": {"source": "a calculated one from the Materials Project", "space_group": "R-3m", "cell": {"a": 4.196, "c": 21.149}, "sites": [["Na", "3a", 0, 0, 0], ["Bi", "3b", 0, 0, 0.5], ["Se", "6c", 0, 0, 0.2466]]}}, "notes_on_the_results": {"notes": ["Through its 6 Se, Na shares edges with 6 Na and 6 Bi, and corners with 6 Bi. Through its 6 Se, Bi shares edges with 6 Na and 6 Bi, and corners with 6 Na.", "Learned potentials relaxed some other structures of this formula and put them higher, and DFT didn't calculate them, so one may still be lower. The nearest are in space groups I4_1/amd and P4/mmm, and are estimated to lie about 25 and 95 meV per atom higher.", "No moments survive from a start with parallel spins.", "The band gap is indirect, from a point near k = (0.08, 0.04, 1.48) to the zone-boundary point k = (0, 0, 1.5). At their nearest, the two edges' k-points lie 0.19 Å⁻¹ apart. The least direct gap lies at the zone-boundary point k = (0, 0, 1.5). Here k is in the reciprocal axes of the conventional cell."]}, "run_times": {"relaxation_and_ground_state": ["r²SCAN+rVV10 single point, 3 runs (4 atoms): from 4 s (64 k-points) to 11 s (392 k-points) on 4 vCPUs, summing to 23 s.", "r²SCAN+rVV10 relaxation (4 atoms, 108 k-points, 5 steps): 4 s on 4 vCPUs (Intel Xeon 6975P-C).", "r²SCAN+rVV10 single point with band energies, 3 runs (4 atoms, 108 k-points): from 2 s (bands at 30 k-points) to 16 s (bands at 69 k-points) on 4 vCPUs, summing to 21 s.", "r²SCAN+rVV10+SOC single point with band energies, 2 runs (4 atoms, 64 k-points): 6 s (bands at 11 k-points) and 7 s (with a search for the band edges over many further k-points) on 4 vCPUs.", "Together these used 4.1 vCPU-minutes."]}}